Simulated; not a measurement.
{"formula": "NaTl3Cl6", "space_group": "P2_1/c", "property": "electric field gradients and quadrupole couplings", "method": {"name": "r²SCAN+rVV10", "program": "dft", "known_error": "In our tests on 74 crystals, 83 quadrupole couplings of various elements lay typically 10% from the measured ones, and within 25% four times in five, though small ones can be far off."}, "notes": ["The gradients are for atoms at rest. Vzz is the tensor's principal value of largest size. A coupling is the size of eQVzz/h, for the isotope's tabulated quadrupole moment Q (Stone, IAEA, INDC(NDS)-0833, 2021). A site's number counts its element's sites in the structure's order.", "Spin–orbit coupling is left out, which can move the gradients at and beside Tl. In our tests it moved some heavy elements' by next to nothing, and Bi's in Bi₂Se₃ by over half.", "We haven't compared a gradient at Tl1 and Tl2 with measurement, so the known error doesn't cover it.", "The remaining notes are on the crystal's structure and ground state.", "The gap of a halide in r²SCAN+rVV10 is typically 25 to 35% too narrow, by our tests."], "structure": {"cell": {"a": 7.05, "b": 7.496, "c": 12.489, "beta": 123.75}, "sites": [["Na", "2a", 0, 0, 0], ["Tl", "2d", 0.5, 0, 0.5], ["Tl", "4e", 0.2254, 0.0747, 0.7502], ["Cl", "4e", 0.1567, 0.1859, 0.4615], ["Cl", "4e", 0.279, 0.7042, 0.4622], ["Cl", "4e", 0.3387, 0.0092, 0.2556]], "relaxed_in": "r²SCAN+rVV10", "starting_structure": "a calculated one from the Alexandria database"}, "values": {"sites": {"Na": {"Vzz_1e21_V_per_m2": -0.157, "asymmetry": 0.76, "isotope": "23Na", "quadrupole_coupling_size_MHz": 0.395, "highest_NQR_line_MHz": 0.215}, "Tl1": {"Vzz_1e21_V_per_m2": -1.55, "asymmetry": 0.36}, "Tl2": {"Vzz_1e21_V_per_m2": -3.28, "asymmetry": 0.64}, "Cl1": {"Vzz_1e21_V_per_m2": 12.4, "asymmetry": 0.05, "Vzz_axis": "towards a neighbouring Tl", "isotope": "35Cl", "quadrupole_coupling_size_MHz": 24.5, "highest_NQR_line_MHz": 12.2}, "Cl2": {"Vzz_1e21_V_per_m2": 13.0, "asymmetry": 0.09, "Vzz_axis": "towards a neighbouring Tl", "isotope": "35Cl", "quadrupole_coupling_size_MHz": 25.6, "highest_NQR_line_MHz": 12.8}, "Cl3": {"Vzz_1e21_V_per_m2": 12.1, "asymmetry": 0.2, "Vzz_axis": "towards a neighbouring Tl", "isotope": "35Cl", "quadrupole_coupling_size_MHz": 23.8, "highest_NQR_line_MHz": 12.0}}}, "ground_state": {"method": "r²SCAN+rVV10", "program": "dft", "energy_above_hull_meV_per_atom": 1, "magnetic_order": "none"}, "notes_on_the_results": {"notes": ["By Löwdin's projections, Cl1's p orbital along the axis of Vzz holds 1.69 electrons, and the two across it 1.88 each on average; Cl2's p orbital along the axis of Vzz holds 1.68 electrons, and the two across it 1.89 each on average; Cl3's p orbital along the axis of Vzz holds 1.69 electrons, and the two across it 1.88 each on average. These counts move charge from anions to cations, so they compare only between sites with like neighbours, and to about 0.03 electron. In our tests such counts followed large changes of a gradient, but not always those of about 10%."]}, "run_times": {"this_property": ["r²SCAN+rVV10 single point with electric field gradients (20 atoms, 72 k-points): 13 s on 16 vCPUs (Intel Xeon).", "r²SCAN+rVV10 single point (20 atoms, 72 k-points): 20 s on 16 vCPUs (Intel Xeon).", "Together these used 8.8 vCPU-minutes."]}}